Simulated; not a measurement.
{"formula": "K3Cr(CO3)(PO4)", "space_group": "P2_1/m", "property": "magnetic ground state among collinear orders", "method": {"name": "r²SCAN+U (U = 1 eV on Cr)", "program": "dft", "known_error": "On oxides and halides with a U in our tests, it told rightly whether a magnet has a net moment or is an antiferromagnet in 158 of 184, missed measured ordered moments by 0.3 μB on average, and gave an order to 10 of 11 that really have none. Its competing phases and elements may have used any of our builds. Put on one zero, their energies agreed within 0.13 meV per atom in nine of ten, but about one magnetic run in fifty ended in another state."}, "notes": ["The moments are spins alone, and a site's is that within a sphere whose radius is about 0.4 of its atom's shortest bond.", "In our tests on oxides, the gap in r²SCAN with a U missed measured ones by 0.5 eV on average, and was about as often too wide as too narrow."], "caution": "Some of these results are doubtful; see the notes after them.", "structure": {"cell": {"a": 5.647, "b": 6.63, "c": 9.85, "beta": 91.88}, "sites": [["K", "2e", 0.2412, 0.25, 0.0772], ["K", "4f", 0.2419, 0.5106, 0.7257], ["Cr", "2e", 0.7506, 0.25, 0.6457], ["C", "2e", 0.7283, 0.25, 0.9225], ["P", "2e", 0.2952, 0.25, 0.4213], ["O", "2e", 0.1292, 0.25, 0.5399], ["O", "2e", 0.5194, 0.25, 0.8676], ["O", "2e", 0.5601, 0.25, 0.4689], ["O", "2e", 0.7617, 0.25, 0.0518], ["O", "2e", 0.9098, 0.25, 0.8433], ["O", "4f", 0.2534, 0.0625, 0.3285]], "relaxed_in": "r²SCAN+U (U = 1 eV on Cr)", "starting_structure": "a calculated one from the Materials Project"}, "values": {"magnetic_order": "ferromagnetic", "kind_of_order_is_decided_in_this_method": false, "net_moment_μB_per_formula_unit": 4.0, "magnetisation_T": 0.25, "site_moments_μB": {"Cr": 3.11}, "list_of_orders": [{"order": "spins opposed in half of the Cr–Cr pairs at 5.17 Å, half at 5.26 Å and half at 8.15 Å", "energy_meV_per_magnetic_atom": -0.8}, {"order": "spins opposed in none of the Cr–Cr pairs at 5.17 Å, all at 5.26 Å and none at 8.15 Å", "energy_meV_per_magnetic_atom": -0.8}, {"order": "spins opposed in none of the Cr–Cr pairs at 5.17 Å, all at 5.26 Å and all at 8.15 Å", "energy_meV_per_magnetic_atom": -0.8}, {"order": "spins opposed in all of the Cr–Cr pairs at 5.17 Å, none at 5.26 Å and all at 8.15 Å", "energy_meV_per_magnetic_atom": -0.3}, {"order": "parallel spins", "energy_meV_per_magnetic_atom": 0}]}, "ground_state": {"method": "r²SCAN+U", "program": "dft", "energy_above_hull_meV_per_atom": 66}, "notes_on_the_results": {"notes": ["By their coarse meshes of k-points, the list's energies can be several meV off.", "The lowest orders that were compared lie within 1 meV per magnetic atom of each other, so in this method the crystal would order only below about 10 K, if at all, unless other pairs of spins couple more strongly.", "The magnetic order is undecided, since the lowest states are too close to rank with confidence. One of them has opposed spins and no net moment, and the values are for another.", "No state is clearly lower than this one, of those found from ten collinear starts. The list's distances and energies, per Cr, are from rougher runs with fewer k-points, on the structure relaxed from parallel spins. With the full k-points, and relaxed only where that promised a gain, the best other state lies 0.8 meV per Cr lower. That is so slight that parallel spins are shown by convention. The gap depends on the order: in r²SCAN+U and on the same k-points, another state, with opposed spins and no net moment, has a gap that is 0.34 eV wider. The list leaves out further states, from −0.3 up.", "The electrons with a U may settle in several states, and this is the lowest that a search found in this cell."]}}